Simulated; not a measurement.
{"formula": "La3Ir2Al4", "space_group": "C2/m", "property": "optical response and colour of a metal", "method": {"name": "r²SCAN", "program": "dft", "known_error": "In our tests on 21 metals, its reflectance near 633 nm missed the measured one by 4 percentage points in the median, but by 19 to 28 in copper, TiN and AuAl₂, and in an earlier test by 38 in VN."}, "notes": ["The spectrum is that of independent particles, without local fields or spin–orbit coupling. The free electrons' damping isn't calculated, but taken as 0.1 eV. The transitions between bands are smeared by 0.1 eV, and their lifetimes, which would smooth peaks and dips, are left out.", "A reflectance is a flat surface's at normal incidence, and the colour is that of its mirror reflection in daylight. They and ε are means over polarisations. The film is free-standing and has that mean ε, and the sunlight is AM1.5G. The sphere is far smaller than the wavelength, and a value for a range is a mean over photon energy.", "r²SCAN misplaces the f levels of La, so the transitions from or to them are unreliable.", "The lowest plasmon is taken as the first energy at which ε₁ rises through zero with an ε₂ under 2, or under 5 if that zero is sharp. The strongest peak of energy loss can lie far higher. Over 8 eV ε₁ often grazes zero, so the plasmon can be many eV wide, and another zero could have counted. Its energy hasn't been tested against measurement."], "structure": {"cell": {"a": 10.761, "b": 4.611, "c": 8.437, "beta": 100.27}, "sites": [["La", "2a", 0, 0, 0], ["La", "4i", 0.394, 0, 0.2975], ["Ir", "4i", 0.3099, 0, 0.6266], ["Al", "4i", 0.1134, 0, 0.4164], ["Al", "4i", 0.2828, 0, 0.9101]], "relaxed_in": "r²SCAN", "starting_structure": "a calculated one from the Alexandria database"}, "values": {"unscreened_plasma_energy_of_free_electrons_eV": 2.48, "least_unscreened_plasma_energy_over_polarisations_eV": 2.13, "polarisation_of_plasmon_and_onset": "in the direction in which the crystal conducts best", "lowest_plasmon_eV": 13.38, "interband_onset_eV": null, "reflectance_percent": {"450 nm": 51, "550 nm": 52, "633 nm": 55, "650 nm": 56}, "permittivity_at_633_nm": {"ε1": -1.9, "ε2": 18}, "interband_ε2": {"0.5 eV": 68, "0.75 eV": 40, "1 eV": 37, "1.25 eV": 31, "1.5 eV": 26, "2 eV": 18, "3 eV": 12, "5 eV": 7.3}, "plasmonic_quality_−ε1/ε2_at_633_nm": 0.1, "colour_CIELAB": {"L*": 78, "a*": 2, "b*": 2, "C*": 3}, "sunlight_absorbed_by_an_opaque_piece_percent": 43, "daylight_through_a_10_nm_film_percent": 27, "width_of_hyperbolic_range_eV": 0.0, "absorption_of_a_small_sphere_in_water_um2_per_um3": {"400 to 700 nm": 17, "700 to 1350 nm": 4.9}, "mean_interband_ε2_from_800_to_2500_nm": 37}, "ground_state": {"method": "r²SCAN", "program": "dft", "energy_above_hull_meV_per_atom": 86, "magnetic_order": "none"}, "notes_on_the_results": {"notes": ["The free electrons' plasma energy is 2.48 eV (2.8 nearly perpendicular to the bc plane, 2.5 at 3° from c and 2.1 along b). The plasmon is given for light polarised in the direction in which the crystal conducts best. That polarisation's ε₁ first rises through zero at 0.29 eV, but with an ε₂ of 123 that is too damped to count as a plasmon. The lowest zero that is sharp, or has little loss, is the plasmon at 13.38 eV.", "For light polarised in the direction in which the crystal conducts best, the ε₂ of the transitions between bands is already over 1 at 0.3 eV, the lowest energy that is looked at, so no onset is given. A clear window, in which it stays under 1 just above the plasmon, is looked for only where the plasmon lies under 5 eV.", "At 633 nm, by axis, ε is −9.2 + 17i at 23° from a, 0.55 + 20i at 34° from c and 2.9 + 18i along b. Depending on the polarisation, the reflectance runs from 50 to 63%, a contrast of 13 points.", "The absorption of a small sphere of it in water has no strong, clear peak between 0.5 and 5 eV, but rises to 67 μm² per μm³ by 5 eV. The sphere's plasmon needs ε₁ near −3.5 and a small ε₂.", "From 0.3 eV, the lowest energy that is looked at, to 2.63 eV, ε₁ is negative for one polarisation and positive for another, and that is the widest of several such stretches. But to count as hyperbolic it has to be larger in size than ε₂ in both, and no such range is 0.05 eV wide. Within that stretch it comes nearest at 0.31 eV, where ε is −26 + 85i at 37° from c and 23 + 78i along b."]}, "run_times": {"this_property": ["r²SCAN single point with independent-particle optics (9 atoms, 300 k-points, 146 bands, k·p interpolation between the k-points): 3.1 min on 4 vCPUs (Intel Xeon)."]}}